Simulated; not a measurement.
{"step": "CH3N* → CH3* + N*", "face": "C49-TiSi₂(021)", "about": "Part of a network of reactions for the thermal atomic layer deposition of TiSi2 on itself. The slab was cut from the crystal at rev-vdW-DF2's lattice (a = 3.537, b = 13.585, c = 3.572 Å), and is 8.6 Å thick, with its lowest 56% of atoms held and Si outermost. In rev-vdW-DF2 it had the lowest surface energy, by only 0.1%, of 34 endings of 9 low-index faces that aren't polar, each in its smallest cell, at chemical potentials midway between those of the film's equilibria with its two neighbouring solids. In rev-vdW-DF2's tests of this slab with Cl, CO and an adatom, a finer k-mesh than the energies' moved an energy of adsorption by up to 0.010 eV (0.7%), a wider cell (where the site was the same) by 0.01 eV (0.8%), and more held layers by 0.04 eV (3.3%), where the percentages are of those energies' mean size. By rev-vdW-DF2's static energies this ending would take up more Si even at the film's Si-poor limit, so a lone fragment here binds to a face that would probably be partly covered. The solid TiSi2 of a cycle's reactions is the usual form, against which this one's static energy is -0.015 eV an atom in rev-vdW-DF2. The film is taken to be this form of the crystal, though it may grow in another, or be amorphous.", "method": "Plane-wave PAW DFT in our DFT code. rev-vdW-DF2 made the structures and vibrations, from starts that learned potentials proposed, and r²SCAN+rVV10, optB88-vdW and RPBE are single points on those structures. optB88-vdW is close kin to rev-vdW-DF2, so their agreement shows little, and RPBE has no dispersion, so it binds large fragments too weakly. A star marks what is adsorbed. Each fragment is alone in its cell on a clean face, where a film that grows is crowded and rough. Energies are electronic, with no zero-point energy unless they say so. The slab is Ti30Si60, with its lowest 50 atoms held, in a cell of 1.36 nm² by 25 Å, with a dipole correction. Its k-mesh is 2×2 shifted for structures and 3×3 for energies, which are extrapolated from a Gaussian smearing of 0.2 eV. Each energy had a search for lower electronic states. rev-vdW-DF2's also tested for a magnet, and the other methods have spin only where it found one. Wavenumbers are with the slab held still, so by the reduced mass the stretch of a bond to one of its atoms is too low, by up to about half where that atom is much the lighter. Reactants and products are each at their lowest found, and apart, from runs that aren't among those timed here. Atoms count as bonded within 1.22 times the sum of their covalent radii plus 0.1 Å, and hollows of different stacking aren't told apart.", "search": "The learned potential PET-MAD began 18 scans and 40 guesses with the bonds half made, and refined the lowest, which it also tried at 24 other places. Another learned potential climbed from 32 copies of the lowest tops. DFT tried 4 of the lowest paths, and a lower one may exist. Moves between sites and conformers are taken to be faster than the step. One calculator jumped between all these structures, which is the likely cause of any warning on its trajectory's energy.", "known_errors": ["Against 15 barriers of small molecules on Ru, Rh, Ir and NiAl, derived from measurements (three are those of functionals that match molecular beams, one of them RPBE), the mean absolute error was 0.41 eV (46% of the mean size) in rev-vdW-DF2, 0.50 (55%) in r²SCAN+rVV10, 0.35 (39%) in optB88-vdW and 0.16 (18%) in RPBE. On average rev-vdW-DF2 put the 7 from the gas 0.56 eV (77%) too low, the 5 splittings on the surface 0.29 eV (31%) too low and the 3 recombinations 0.28 eV (22%) too high. In rev-vdW-DF2, 29 differences between them of over 0.2 eV (0.87 on average) were 58% off, and 86% had the right sign. So rev-vdW-DF2 missed our pass mark (0.2 eV and 25%, with differences under 50% off and 85% right in sign). RPBE met it. Trends between faces are barely tested. No measured case had a halogen, a precursor or a large ligand, or was on Mo or a silicide.", "A random 162 steps were searched again on PET-MAD alone, about three times as hard and from another seed. In rev-vdW-DF2 its top was over 0.1 eV lower (about 14% of a typical barrier) in 24, and that much higher in 11. Only 10 of the lower ones were converged saddles that lead to the products, and those were at most 0.5 eV lower.", "As a test of the program alone, VASP made r²SCAN+rVV10 single points on the same structures for 1099 steps of smaller fragments without spin. Its barriers differed from our DFT code's by a mean 0.004 eV (0.6% of their mean size), and by at most 0.03."], "outcome": "The top is a saddle that was converged on DFT's forces, with a negative curvature along its mode. DFT relaxations from its two sides gave the structures before and after it. Those could stop at 0.05 eV/Å, so either may be a shelf and no true minimum.", "top_above_the_reactants_eV": {"rev-vdW-DF2": 1.84, "r²SCAN+rVV10": 1.89, "optB88-vdW": 1.83, "RPBE": 1.76, "range": "0.13 eV, 7% of their mean size (0.06 eV without RPBE)"}, "reaction_energy_eV": {"rev-vdW-DF2": -0.73, "r²SCAN+rVV10": -0.93, "optB88-vdW": -0.74, "RPBE": -0.68, "range": "0.25 eV, 32% of their mean size (0.20 eV without RPBE)", "signs": "agree"}, "rates": {"about": "By transition-state theory, at kT/h over the highest in free energy of the top and the two sides, with no tunnelling, diffusion or count of equivalent paths. Where two fragments meet, a constant is per site, and is to be multiplied by both coverages. The adsorbate's atoms vibrate harmonically on a rigid slab, with imaginary modes and those under 50 cm⁻¹ raised to that, which understates the entropy of what is loosely bound.", "°C": [200, 300, 400], "forward": {"rev-vdW-DF2_zero_point_change_to_the_top_eV": -0.12, "rev-vdW-DF2_prefactor_over_the_top_at_300_°C_per_s": "9.3e+13", "log10_rate_constant_per_s": {"rev-vdW-DF2": [-4.5, -1.1, 1.2], "r²SCAN+rVV10": [-5.0, -1.6, 0.8], "optB88-vdW": [-4.3, -1.0, 1.3], "RPBE": [-3.6, -0.5, 1.8], "range": [1.4, 1.1, 1.0], "range_without_RPBE": [0.7, 0.6, 0.5]}}, "backward": {"rev-vdW-DF2_zero_point_change_to_the_top_eV": -0.04, "rev-vdW-DF2_prefactor_over_the_top_at_300_°C_per_s": "6.3e+13", "log10_rate_constant_per_s": {"rev-vdW-DF2": [-13.3, -8.5, -5.1], "r²SCAN+rVV10": [-16.0, -10.7, -7.0], "optB88-vdW": [-13.3, -8.5, -5.1], "RPBE": [-11.9, -7.3, -4.1], "range": [4.1, 3.4, 2.9], "range_without_RPBE": [2.7, 2.2, 1.9]}}}, "in_rev-vdW-DF2": {"apart": {"CH3N*": "N to 1 Si and 2 Ti", "CH3*": "C to 1 Si; H to 1 Ti", "N*": "N to 2 Si and 2 Ti"}, "along_the_path": {"before": {"eV_against_the_top_on_the_structures_mesh": -1.29, "parting_C1–N5_Å": 1.51, "bonded": "N to 2 Si and 2 Ti"}, "top": {"eV_against_the_top_on_the_structures_mesh": 0.0, "parting_C1–N5_Å": 2.07, "bonded": "N to 2 Si and 2 Ti"}, "after": {"eV_against_the_top_on_the_structures_mesh": -2.21, "parting_C1–N5_Å": 2.91, "bonded": "C to 1 Si; N to 2 Si and 2 Ti"}}, "at_the_top": {"bonds_to_the_slab_Å": {"N5–Si(s)": [1.76, 1.8], "N5–Ti(s)": [2.29, 2.29]}, "own_bonds_Å": {"C1–H2": 1.1, "C1–H3": 1.09, "C1–H4": 1.09}, "bader_charge_e": -1.83, "bader_charges_e": {"C1": -0.09, "H2": 0.05, "H3": 0.06, "H4": 0.06, "N5": -1.9}, "work_function_eV": {"clean": 4.95, "with_it": 4.56}, "d_band_centre_of_the_bonded_atoms_when_clean_eV": 1.01, "largest_move_of_a_slab_atom_Å": 0.08, "wavenumbers_cm-1": "561i 67i 77 202 229 272 658 727 767 1060 1373 1377 2972 3100 3150", "structure_Å": "C1 0.00 0.00 2.17; H2 -0.62 -0.81 2.57; H3 1.06 -0.13 2.37; H4 -0.40 0.99 2.37; N5 0.33 0.38 0.16; Ti(s) 1.50 -0.93 -1.30; Ti(s) -1.14 1.36 -1.30; Si(s) 1.44 1.67 -0.28; Si(s) -0.85 -0.98 0.08"}}, "run_times": ["a search for a fragment's poses with the learned potential PET-MAD (95 atoms): 264 s on 16 vCPUs (AMD EPYC).", "a search for a step's saddles with the learned potential PET-MAD (95 atoms): 1,425 s on 16 vCPUs (Intel Xeon).", "rev-vdW-DF2 search for a saddle and its ends in our DFT code, with the learned potential PET-MAD choosing the steps, 2 runs (95 atoms): 742 to 744 s each on 16 vCPUs (AMD EPYC, Intel Xeon).", "rev-vdW-DF2 relaxation of a slab in our DFT code (90 atoms): 52 s on 16 vCPUs (Intel Xeon).", "rev-vdW-DF2 single point on a slab in our DFT code, with a search for lower electronic states, 3 runs (90 to 95 atoms): 31 to 283 s each on 16 vCPUs (AMD EPYC, Intel Xeon).", "r²SCAN+rVV10 single point on a slab in our DFT code, with a search for lower electronic states, 2 runs (90 to 95 atoms): 119 to 139 s each on 16 vCPUs (AMD EPYC).", "optB88-vdW single point on a slab in our DFT code, with a search for lower electronic states, 2 runs (90 to 95 atoms): 33 to 57 s each on 16 vCPUs (AMD EPYC).", "RPBE single point on a slab in our DFT code, with a search for lower electronic states, 2 runs (90 to 95 atoms): 44 to 78 s each on 16 vCPUs (AMD EPYC, Intel Xeon).", "searches for saddles and their ends with a learned potential, and not DFT (95 atoms): 33 s on one shared H100.", "rev-vdW-DF2 force constants of an adsorbate by finite differences in our DFT code (95 atoms): 1,243 s on 16 vCPUs (Intel Xeon)."]}